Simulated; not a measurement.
{"formula": "CrSb", "space_group": "P6_3/mmc", "property": "relaxed structure and formation energy", "method": {"name": "r²SCAN", "program": "dft", "known_error": "On magnetic metals in our tests, it missed measured formation enthalpies by 0.08 eV per atom and volumes by 2% on average. Its competing phases and elements may have used any of our builds. Put on one zero, their energies agreed within 0.13 meV per atom in nine of ten, but about one magnetic run in fifty ended in another state."}, "notes": ["A learned potential took the relaxation's first steps, and DFT finished it. No distortion of lower symmetry was looked for, except any that an order of spins or orbitals brings, so the crystal may be unstable against one.", "The values with spin–orbit coupling rest on a further run, with no atom moved and the spins started along c. All the others leave it out.", "The hull is built from a list of measured and predicted phases of these elements, in the same method. Most of those were relaxed by a learned potential and then loosely by DFT, which in a few left the potential's cell as it was.", "In our tests the cohesive energies of 22 transition metals missed by 0.4 eV per atom on average, and a compound carries its elements' errors in proportion.", "The states at the Fermi level are averaged over about 0.1 eV.", "Our list of phases has no other structure of this formula, so none was compared.", "r²SCAN puts the magnetic metals Cr, Fe and Co too low in energy beside many of their compounds, so one that has been made can seem unstable, most of all where that element is among its competing phases. In our tests, the formation energies of CoSb, Co₂P, Zr₂Co, HfCo₂, FeGe, FeSi and Cr₃Si lay about 0.1 to 0.2 eV per atom above measured ones, but those of Pt's alloys with Cr or Fe (CrPt₃, FePt, FePt₃ and Fe₃Pt) lay about as far below.", "r²SCAN can give a metal moments that are too large, or that the real one lacks, and can choose the wrong order.", "r²SCAN's large moments on Cr made several metals' volumes over 5% too large in our tests."], "values": {"formation_energy_eV_per_atom": -0.147, "energy_above_hull_meV_per_atom": 0, "cohesive_energy_eV_per_atom": 3.16, "band_gap_eV": 0.0, "states_at_fermi_level_per_eV_per_atom": 0.4, "unenhanced_sommerfeld_coefficient_mJ_per_K2_per_mol_of_atoms": 0.95, "density_g_per_cm3": 6.92, "volume_Å3_per_atom": 20.86, "magnetic_order": "antiferromagnetic", "kind_of_order_is_decided_in_this_method": true, "net_moment_μB_per_formula_unit": 0.0, "formation_energy_with_spin_orbit_eV_per_atom": -0.146, "band_gap_with_spin_orbit_eV": 0.0, "states_at_fermi_level_with_spin_orbit_per_eV_per_atom": 0.38, "dimensions_of_bonding": 3, "is_polar": false, "nearest_neighbours_Å": {"Cr–Cr": 2.77, "Cr–Sb": 2.78}, "neighbours": {"Cr": "2 Cr at 2.77 Å and 6 Sb at 2.78 Å", "Sb": "6 Cr at 2.78 Å"}, "shortest_distances_of_other_pairs_Å": {"Sb–Sb": 3.67}, "lowest_mixture_of_other_formulas": [{"formula": "CrSb2", "space_group": "Pnnm", "share_of_atoms": 0.75, "formation_energy_eV_per_atom": -0.082, "structure_is_from": "the Materials Project"}, {"formula": "Cr", "share_of_atoms": 0.25}], "energy_above_that_mixture_meV_per_atom": -85}, "measured": ["Measured at an unlisted temperature: a = 4.108 Å and c = 5.440 Å (Wyckoff, Crystal Structures, volume 1, 1963; COD 9008889). The relaxed volume is 4.9% larger.", "The measured enthalpy of formation is −0.031 ± 0.028 eV per atom, at 298 K, by direct synthesis calorimetry, taken here to be of the form with space group P6_3/mmc (Meschel and Nash, Journal of Alloys and Compounds, 2020).", "The measured magnetic order is antiferromagnetic, collinear and fully compensated, at 25 K, by polarised neutron diffraction, on a single crystal (Singh et al., arXiv:2511.16086, 2025).", "The measured ordered moment of its Cr atoms is 3.2 ± 0.4 μB, at 25 K, by polarised neutron diffraction, on a single crystal (Singh et al., arXiv:2511.16086, 2025).", "Another published value of the ordered moment of its Cr atoms is 2.48 ± 0.13 μB, at 1.5 K, by neutron diffraction, on a single crystal (Naduvile Thadathil et al., arXiv:2603.25820, 2026).", "The measured Néel temperature is 703 K (quoted by Zeng et al., arXiv:2405.12679, 2024).", "The measured direction of the moments is along c, at 25 K, by polarised neutron diffraction, on a single crystal (Singh et al., arXiv:2511.16086, 2025).", "The measured top of the magnon band is about 230 meV, by inelastic neutron scattering, on coaligned single crystals (Singh et al., arXiv:2511.16086, 2025).", "The measured speed of spin waves is 61 km/s, in the basal plane, from magnons of 130 meV, by inelastic neutron scattering, on coaligned single crystals (Singh et al., arXiv:2511.16086, 2025).", "The measured Debye temperature is 318 K, from the low-temperature heat capacity, on a single crystal (Paul et al., arXiv:2603.02835, 2026).", "The measured melting point is 1383 K (quoted by WebElements).", "The measured resistivity is 52.7 μΩ cm, in the basal plane, at 300 K, by a four-point measurement, on a single crystal (Naduvile Thadathil et al., arXiv:2603.25820, 2026).", "The measured Sommerfeld coefficient is 4 mJ/K² per mole of formula units, from 0.45 to 20 K, from the heat capacity, on a single crystal (Paul et al., arXiv:2603.02835, 2026).", "A measured enthalpy of formation is usually for about 298 K, and from the elements in their standard states. It includes zero-point motion and the heat that the compound and its elements take up from 0 K, which a calculated formation energy leaves out.", "A real order can be non-collinear, or repeat over a longer distance than any of the few arrangements that are calculated.", "An ordered moment that is measured by neutrons includes the orbital part, and in an antiferromagnet is lowered by zero-point fluctuations of the spins, while a calculated one is the spin within a sphere.", "Measured: band gap 0 eV (metallic, no gap).", "Measured: density 7.11 g/cm³.", "Measured: density 7.11 g/cm³ (hexagonal, 298 K).", "Measured: formation enthalpy -5.999 kJ/mol (powder, 298 K, high-temperature direct synthesis calorimetry).", "Measured: formation enthalpy -6 kJ/mol (give or take 0.028, at 298 K, by direct synthesis calorimetry).", "Measured: volume 19.88 Å³/atom (diffraction)."], "structure": {"cell": {"a": 4.173, "c": 5.531}, "sites": [["Cr", "2a", 0, 0, 0], ["Sb", "2c", "1/3", "2/3", 0.25]], "relaxed_in": "r²SCAN", "before_relaxation": {"source": "a calculated one from the Open Quantum Materials Database", "space_group": "Pnma", "cell": {"a": 5.888, "b": 3.991, "c": 6.882}, "sites": [["Cr", "4c", 0.0027, 0.25, 0.2334], ["Sb", "4c", 0.2306, 0.25, 0.5835]]}}, "notes_on_the_results": {"notes": ["The crystal's relaxation began in space group Pnma with 8 atoms in the primitive cell, and ended within 0.03 Å of the higher symmetry of space group P6_3/mmc.", "The formation energy is relative to antiferromagnetic bcc Cr and rhombohedral Sb."]}, "run_times": {"relaxation_and_ground_state": ["The learned potential PET-OMat, first guess at the structure, which DFT may not use (8 atoms): 11 s on 4 vCPUs (AMD EPYC).", "r²SCAN single point, 16 runs (8 atoms, spin-polarised): from 11 s (60 k-points) to 33 s (280 k-points, light settings) on 4 vCPUs (Intel Xeon), summing to 6.5 min.", "r²SCAN single point, 18 runs (spin-polarised): from 9 s (8 atoms, 280 k-points, light settings) to 28 s (4 atoms, 2,592 k-points) on 16 vCPUs (Intel Xeon), summing to 5.4 min.", "r²SCAN relaxation, 8 runs (8 atoms, spin-polarised): from 13 s (224 k-points, 3 steps) to 38 s (504 k-points, 6 steps) on 16 vCPUs, summing to 2.8 min.", "r²SCAN single point with band energies (4 atoms, 2,592 k-points, bands at 690 k-points, spin-polarised): 29 s on 16 vCPUs (Intel Xeon).", "r²SCAN single point with density of states (4 atoms, 2,156 k-points, spin-polarised): 29 s on 16 vCPUs (Intel Xeon).", "r²SCAN+SOC single point with density of states (4 atoms, 2,156 k-points): 42 s on 16 vCPUs (Intel Xeon).", "Together these used 3.1 vCPU-hours."]}}